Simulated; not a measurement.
{"formula": "ZnPdF6", "space_group": "R-3", "property": "point defect", "of": {"defect": "Pd on Zn's site"}, "method": {"name": "r²SCAN supercell at one k-point, searched from several starting structures in PBEsol, corrected for its size, and set against HSE06's band edges", "program": "VASP 6.6.1, with our DFT code for the band edges and the permittivity, and pydefect 0.10.1 for the correction"}, "notes": ["Charges from +4 to −2 were calculated, in a supercell of 64 atoms whose images lie 9.9 Å apart. There, at one mean-value k-point, away from Γ, VASP relaxed 21 defect structures with PBEsol, and then, with r²SCAN, the best at each charge that the defect held. A relaxation stops, often at its first step in the second functional, once it is predicted to gain under 4 meV more in the first or 8 meV in the second, and that gain is counted. One that runs out of steps may have up to 50 meV left. The size correction (after Kumagai and Oba) uses a static permittivity of 6.0 to 7.0 by axis.", "Where Pd has a partly filled d or f shell, its levels are less sure, since r²SCAN misplaces such a shell.", "The remaining notes are on the crystal's structure and ground state.", "In our tests on compounds of Rh, Ir, Pd, Pt or Au with oxygen or a halogen, the gap in r²SCAN was typically 30 to 50% narrower than HSE06's, which may itself be too wide."], "caution": "Some of these results are doubtful; see the notes after them.", "values": {"host_band_gap_eV": 3.87, "stable_charges": [2, 1, 0], "further_charges_may_be_stable": true, "transition_levels": [{"charges": "+2/+1", "above_valence_band_eV": 1.0, "below_conduction_band_eV": 2.87}, {"charges": "+1/0", "above_valence_band_eV": 1.85, "below_conduction_band_eV": 2.02}], "formation_energy_with_fermi_level_at_valence_band_top_eV": {"+2": -2.79, "+1": -1.79, "0": 0.06}, "formation_energy_with_fermi_level_in_mid_gap_eV": 0.06, "growth_for_these_energies": {"favours_the_defect": "most", "chemical_potentials_from_elements_at_0_K_eV": {"Pd": -1.41, "Zn": -4.76}, "in_equilibrium_with": ["solid PdF₃ from our own calculations"]}, "opposite_growth": {"chemical_potentials_from_elements_at_0_K_eV": {"Pd": -3.08, "Zn": -5.59}, "in_equilibrium_with": ["F₂ gas at 1000 K and 1 bar", "solid ZnF₂ from the Materials Project"], "adds_to_formation_energy_eV": 0.84}, "unpaired_electrons": {"+2": 0, "+1": 1, "0": 2}, "capture_of_a_carrier": {"charge_before": 1, "captures": "electron", "zero_phonon_line_eV": 2.02, "relaxation_energy_eV": 0.51, "mean_phonon_energy_meV": 54, "huang_rhys_factor": 9.5, "classical_barrier_to_nonradiative_capture_eV": 1.12, "emission_peak_if_radiative_eV": 1.51, "emission_width_at_300_K_eV": 0.44}}, "structure": {"cell": {"a": 4.954, "c": 13.646}, "sites": [["Zn", "3a", 0, 0, 0], ["Pd", "3b", 0, 0, 0.5], ["F", "18f", 0.0102, 0.3594, 0.2485]], "relaxed_in": "r²SCAN", "starting_structure": "a measured one from the Crystallography Open Database"}, "ground_state": {"method": "r²SCAN", "program": "our DFT code", "energy_above_hull_meV_per_atom": 0, "magnetic_order": "none"}, "notes_on_the_results": {"notes": ["Aligned by the mean electrostatic potential, HSE06's valence-band top lies 1.31 eV below r²SCAN's, and its conduction-band bottom 0.46 eV above r²SCAN's, whose gap is 2.09 eV with the supercell's settings. Unless it is said below, a deep level stays put while those edges move, so its depth changes by that edge's shift.", "At a charge of +2, it has 6 F at 1.97 Å, where Zn had 6 F at 2.01 Å. At a charge of +1, with one unpaired electron and 67% of the atoms' spin on one Pd, it has 6 F at 1.97 to 2.11 Å, where Zn had 6 F at 2.01 Å. At a charge of 0, with two unpaired electrons and 68% of the atoms' spin on one Pd, it has 6 F at 2.08 Å, where Zn had 6 F at 2.01 Å. At a charge of −2, it has 6 F at 2.03 Å, where Zn had 6 F at 2.01 Å.", "At a charge of +1 the defect can capture an electron from the conduction-band bottom, which frees 2.02 eV. The atoms then move, by 1.7 amu^½ Å in mass-weighted distance, and give 0.51 eV to phonons, so the emission peaks at 1.51 eV. Of that relaxation, 0.18 eV is the correction for the cell's size, mostly for the ions' polarisation beyond it. The motion and its forces are only those within the cell. By the forces that set off that motion, the phonons' mean energy is 54 meV, and so the Huang–Rhys factor is 9.5. That makes the band 0.39 eV wide at half its height in the cold, and 0.44 eV at 300 K. The two states' parabolas cross 1.1 eV up, which is the classical barrier to capture without light. Any error in HSE06's gap passes into these energies. Stiff modes rule the phonons' mean energy, so the Huang–Rhys factor is a lower bound. This isn't the light of a transition within Pd's own d or f shells, which wasn't calculated. The electron is taken from its band's edge, though by this method it first traps itself in this crystal, by 0.69 eV, which would lower the zero-phonon line by as much. In our tests in GaN, this method's emission peaks were 0.15 to 0.9 eV too low.", "At a charge of −2, but for the move of the conduction-band bottom to HSE06's, electrons are bound hardly more deeply than in the perfect crystal, if at all, and may lie on the host. So that charge isn't counted. The charge −1 misses being stable by 0.24 eV. But its electron is taken to move with the conduction-band bottom from r²SCAN to HSE06, which adds 0.46 eV, while those at −2 aren't, in much the same structure. So it may be stable, and its energy and levels aren't settled. Whether a charge more negative than 0 is stable isn't known, since that turns on an energy that this method can't give.", "These numbers aren't settled, and are only for information. With the Fermi level at the valence-band top, the formation energy came out at 4.03 eV at a charge of −1 and 7.52 eV at −2. Counted from the valence-band top, the runs put the level (0/−2) at 3.73 eV.", "F₂ is taken as no richer than at 1000 K and 1 bar, and all else is at 0 K. With the Fermi level less than 1.79 eV above the valence-band top its energy is below zero, so it would form until it had pushed the Fermi level back.", "The level (+2/+1) lies inside r²SCAN's own valence band, and would leave the gap if it moved with that edge to HSE06's. Each charge's spin was chosen at a k-point that splits degenerate levels, and in PBEsol unless another came close there, so a higher one may be the true one. Only the nearest neighbours are listed, so longer bonds may be left out. In such a compound of Pd, HSE06's gap may be too wide as well as too narrow, and the levels' depths err with it. The edges' error also passes into the formation energies of charged states, and of those with a shallow or localised carrier."], "on_the_method": {"known_error": "This sort of defect wasn't checked systematically, but donors' levels deeper than 0.1 eV were 0.4 eV from measured ones on average, and anion vacancies' 0.6 eV; formation energies were 0.5 eV off for Schottky and Frenkel pairs, nearly all in halides, and a like calculation of neutral oxygen vacancies was 0.8 eV off."}}, "run_times": {"this_property": ["Our DFT code, r²SCAN single point (8 atoms, 100 k-points): 5 s on 4 vCPUs (AMD EPYC).", "Our DFT code, HSE06 single point with band energies (8 atoms, 100 k-points, bands at 1 k-point): 22 s on 16 vCPUs (AMD EPYC).", "Our DFT code, r²SCAN single point with band energies (8 atoms, 6×6×6 k-mesh, bands at 4 k-points): 6 s on 4 vCPUs (AMD EPYC).", "Our DFT code, r²SCAN DFPT Γ-point phonons, permittivity and Born charges with their ground state (8 atoms, 196 k-points, further k-points of its own for the field's response): 17 s on 16 vCPUs (AMD EPYC).", "pydefect, finite-size charge corrections, 21 runs: 2 to 4 s each on 4 vCPUs (AMD EPYC), summing to 53 s.", "Its runs, timed or not, include those on the perfect crystal, and any on an element, but not those behind its hull of competing phases."]}}